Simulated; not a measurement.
{"formula": "TiV2O7", "space_group": "Pa-3", "property": "band gap", "method": {"name": "HSE06, without phonons or spin–orbit coupling, but for the values that name the coupling", "program": "dft", "known_error": "In our tests on 25 oxides of early transition metals to which it gave 2 to 4 eV, HSE06 missed the measured gap, mostly an edge of absorption, by 0.4 eV on average, and was usually too wide."}, "notes": ["HSE06's band edges were sought on its k-mesh, at points where the ground state's bands lie at or near their edges, and where its own levels pointed to a narrower gap. So a place that symmetry doesn't fix is usually taken from those bands, and is only rough.", "Coordinates of k are in the reciprocal axes of the conventional cell."], "values": {"band_gap_eV": 3.43, "gap_type": "indirect, but nearly direct", "valence_top_at": "near k = (0.27, 0, 0)", "conduction_bottom_at": "Γ", "least_direct_gap_eV": 3.45, "least_direct_gap_at": "Γ", "band_gap_with_spin_orbit_eV": 3.43}, "structure": {"cell": {"a": 8.566}, "sites": [["Ti", "4a", 0, 0, 0], ["V", "8c", 0.3812, 0.3812, 0.3812], ["O", "4b", 0.5, 0.5, 0.5], ["O", "24d", 0.0643, 0.6933, 0.4013]], "relaxed_in": "r²SCAN", "starting_structure": "a calculated one from the Materials Project"}, "ground_state": {"method": "r²SCAN", "program": "dft", "energy_above_hull_meV_per_atom": 0, "band_gap_eV": 2.4, "magnetic_order": "none"}, "notes_on_the_results": {"notes": ["At their nearest, the two edges' k-points lie 0.20 Å⁻¹ apart.", "Spin–orbit coupling doesn't change the gap in r²SCAN on this structure, and so is taken not to change HSE06's."]}, "run_times": {"this_property": ["HSE06 single point with band energies (40 atoms, 3×3×3 k-mesh, bands at 1 k-point): 29 s on 32 vCPUs (AMD EPYC).", "r²SCAN+SOC single point with band energies (40 atoms, 3×3×3 k-mesh, with a search for the band edges over many further k-points): 27 s on 16 vCPUs (AMD EPYC).", "Together these used 23 vCPU-minutes.", "Of these, the runs added for a study of the band edges with spin–orbit coupling (methods run: r²SCAN+SOC) used 7.2 vCPU-minutes.", "A calculation may also rest on runs that weren't added for it."]}}